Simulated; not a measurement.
{"formula": "Cs2Al2Si3O10", "space_group": "Fdd2", "property": "large polarons", "method": {"name": "r²SCAN, by Fröhlich's model and Feynman's solution of it, from the band masses, the Born charges and the vibrations at Γ", "program": "dft", "known_error": "In our tests on six simple semiconductors and halides, the electrons' coupling lay within 20% of the value that follows from measurements in five (listed by Devreese, arXiv:cond-mat/0004497) and was half of it in CuCl (whose measured phonon we took from memory), and holes, edges of d or f bands and compounds of Pb, Bi or Po weren't tested."}, "notes": ["Masses are in electron masses, at the polar phonons' energy from each band edge, and α is the Fröhlich coupling. The model leaves out short-range forces, which can trap a carrier whatever its α.", "Here k is in the reciprocal vectors of the cell that is given.", "The remaining notes are on the crystal's structure and ground state.", "The gap in r²SCAN is typically 20 to 30% too narrow, by our tests."], "structure": {"cell": {"a": 17.916, "b": 19.001, "c": 6.565}, "sites": [["Cs", "16b", 0.0447, 0.1932, 0], ["Al", "16b", 0.0442, 0.0892, 0.494], ["Si", "8a", 0, 0, 0.8777], ["Si", "16b", 0.0965, 0.4608, 0.7532], ["O", "16b", 0.0455, 0.0564, 0.7432], ["O", "16b", 0.0471, 0.4132, 0.9041], ["O", "16b", 0.0595, 0.4579, 0.5229], ["O", "16b", 0.0702, 0.1781, 0.4876], ["O", "16b", 0.1027, 0.0414, 0.3305]], "relaxed_in": "r²SCAN", "starting_structure": "a calculated one from the Materials Project"}, "values": {"electron_frohlich_coupling": 4.53, "electron_polaron_binding_meV": 156, "electron_polaron_mass_m_e": 1.4, "hole_frohlich_coupling": 13.3, "hole_polaron_binding_meV": null, "hole_polaron_mass_m_e": null, "mean_longitudinal_polar_phonon_meV": 32}, "ground_state": {"method": "r²SCAN", "program": "dft", "energy_above_hull_meV_per_atom": 13, "magnetic_order": "none"}, "notes_on_the_results": {"notes": ["ε∞ is 2.40 and ε₀ is 7.14, and 1/ε∞ − 1/ε₀, as a mean over directions, is 0.277. The longitudinal polar modes that screen most lie between 8 and 138 meV. One mean stands for them only roughly.", "Electrons, at Γ: the conductivity mass is 0.45, and α uses ⟨√m⟩² = 0.45. Summed over the polar modes, α is 4.53, and with a mean phonon of 32 meV the length √(ħ/2mω) is 16.1 Å. The polaron is bound by 156 meV, and its mass is 1.4.", "Holes, at Γ: the conductivity mass is 3.2, and α uses ⟨√m⟩² = 3.8. Summed over the polar modes, α is 13.31, and with a mean phonon of 32 meV the length √(ħ/2mω) is 5.6 Å. The polaron is bound by 685 meV, and its mass is 3200. With the band's anisotropy, the coupling is taken to add to the polaron's mass as α = 15.84 would in a round band. By direction and band, the masses run from about 1.5 to 7.4 or more, so one mass stands for them only roughly. The polaron's binding and mass count as no value, since so strongly coupled a carrier may well trap itself and hop, which a large polaron's model doesn't describe. Another valley at a point near k = (0, 0, 0.54), 0.12 eV further from the gap, is left out."]}, "run_times": {"this_property": ["r²SCAN DFPT Γ-point phonons, permittivity and Born charges with their ground state (34 atoms, 24 k-points, further k-points of its own for the field's response): 1.7 min on 16 vCPUs (AMD EPYC).", "r²SCAN single point with band energies, 4 runs (34 atoms, 24 k-points): from 13 s (bands at 15 k-points) to 34 s (bands at 56 k-points) on 16 vCPUs (AMD EPYC), summing to 94 s.", "Together these used 53 vCPU-minutes."]}}